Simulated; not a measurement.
{"step": "AlI2* + CoCl2* → AlClI2* + CoCl*", "face": "CoAl(110)", "about": "Part of a network of reactions for the thermal atomic layer deposition of CoAl on itself. The slab was cut from the crystal at rev-vdW-DF2's lattice (a = 2.839 Å), and is 6.2 Å thick, with its lowest 50% of atoms held and Al and Co outermost. It's the face that NiAl and RhAl have lowest in rev-vdW-DF2, and its surface energy is 5% above that of CoAl's own lowest, (210), at the middle of the film's range of chemical potentials. In rev-vdW-DF2's tests of this slab with Cl, CO and an adatom, a finer k-mesh than the energies' moved an energy of adsorption by up to 0.02 eV (0.8%), a wider cell (where the site was the same) by 0.006 eV (0.3%), and more held layers by 0.04 eV (1.9%), where the percentages are of those energies' mean size. The clean slab has no moment in rev-vdW-DF2, but r²SCAN+rVV10 has a magnetic state that is 41 meV an atom lower, which isn't used.", "method": "Plane-wave PAW DFT in our DFT code. rev-vdW-DF2 made the structures and vibrations, from starts that learned potentials proposed, and r²SCAN+rVV10, optB88-vdW and RPBE are single points on those structures. optB88-vdW is close kin to rev-vdW-DF2, so their agreement shows little, and RPBE has no dispersion, so it binds large fragments too weakly. A star marks what is adsorbed. Each fragment is alone in its cell on a clean face, where a film that grows is crowded and rough. Energies are electronic, with no zero-point energy unless they say so. The slab is Al32Co32, with its lowest 32 atoms held, in a cell of 0.91 nm² by 22.5 Å, with a dipole correction. Its k-mesh is 2×2 shifted for structures and 3×3 shifted for energies, which are extrapolated from a Gaussian smearing of 0.2 eV. Each energy had a search for lower electronic states. rev-vdW-DF2's also tested for a magnet, and the other methods have spin only where it found one. Wavenumbers are with the slab held still, so by the reduced mass the stretch of a bond to one of its atoms is too low, by up to about half where that atom is much the lighter. Reactants and products are each at their lowest found, and apart, from runs that aren't among those timed here. For a metal complex that any cycle doses, a whole silane, H2, O2, O3 and N2O, that is only among the forms in which it lands from the gas. Atoms count as bonded within 1.22 times the sum of their covalent radii plus 0.1 Å, and hollows of different stacking aren't told apart.", "search": "The learned potential PET-MAD began 36 scans and 80 guesses with the bonds half made, and refined the lowest, which it also tried at 24 other places. Another learned potential climbed from 32 copies of the lowest tops. A second search began from a low pose of AlI2* that DFT had relaxed. DFT tried 2 of the lowest paths, and a lower one may exist. Moves between sites and conformers are taken to be faster than the step. One calculator jumped between all these structures, which is the likely cause of any warning on its trajectory's energy.", "known_errors": ["Against 15 barriers of small molecules on Ru, Rh, Ir and NiAl, derived from measurements (three are those of functionals that match molecular beams, one of them RPBE), the mean absolute error was 0.41 eV (46% of the mean size) in rev-vdW-DF2, 0.50 (55%) in r²SCAN+rVV10, 0.35 (39%) in optB88-vdW and 0.16 (18%) in RPBE. On average rev-vdW-DF2 put the 7 from the gas 0.56 eV (77%) too low, the 5 splittings on the surface 0.29 eV (31%) too low and the 3 recombinations 0.28 eV (22%) too high. In rev-vdW-DF2, 29 differences between them of over 0.2 eV (0.87 on average) were 58% off, and 86% had the right sign. So rev-vdW-DF2 missed our pass mark (0.2 eV and 25%, with differences under 50% off and 85% right in sign). RPBE met it. Trends between faces are barely tested. No measured case had a halogen, a precursor or a large ligand, or was on Mo or a silicide.", "In all 26 whole reactions that were checked against tabulated enthalpies (of metal halides, carbonyls and RuO₄), all four methods put the way from the gaseous precursor to the film too far uphill, by a mean 1.6 to 1.9 eV a molecule (47% to 57% of the mean size). Their spread doesn't show this error, and how it's shared among the steps is unknown.", "A random 162 steps were searched again on PET-MAD alone, about three times as hard and from another seed. In rev-vdW-DF2 its top was over 0.1 eV lower (about 14% of a typical barrier) in 24, and that much higher in 11. Only 10 of the lower ones were converged saddles that lead to the products, and those were at most 0.5 eV lower.", "As a test of the program alone, VASP made r²SCAN+rVV10 single points on the same structures for 1099 steps of smaller fragments without spin. Its barriers differed from our DFT code's by a mean 0.004 eV (0.6% of their mean size), and by at most 0.03."], "outcome": "On the lowest proposed path DFT couldn't converge this step's saddle, so the barrier is only an estimate, which may be too high or too low. The top is no stationary point: DFT relaxed it with its reacting coordinates held where PET-MAD's path was highest, and with springs on any other bond within the adsorbate that was about to part. ", "reaction_energy_eV": {"rev-vdW-DF2": -0.73, "optB88-vdW": -0.71, "RPBE": -0.92, "signs": "agree"}, "in_rev-vdW-DF2": {"apart": {"AlI2*": "Al to 2 Al and 2 Co; I to 2 Al and 2 Co", "CoCl2*": "Co to 2 Al and 2 Co; Cl to 1 Co (×2)", "AlClI2*": "Al to 2 Al and 2 Co; I to 2 Al and 2 Co (×2)", "CoCl*": "Co to 2 Al and 2 Co"}, "at_the_top": {"bonds_to_the_slab_Å": {"Al1–Co(s)": [2.34, 2.54], "Al1–Al(s)": [2.8, 2.87], "I2–Al(s)": [3.07], "I3–Co(s)": [2.61, 2.62], "I3–Al(s)": [2.92, 3.07], "Co4–Co(s)": [2.2, 2.37], "Co4–Al(s)": [2.52, 2.59], "Cl5–Co(s)": [2.32]}, "own_bonds_Å": {"Al1–I2": 2.68, "Al1–I3": 3.13, "Co4–Cl5": 2.3, "Al1–Cl6": 2.15}, "bader_charge_e": -0.65, "bader_charges_e": {"Al1": 1.79, "I2": -0.63, "I3": -0.34, "Co4": -0.13, "Cl5": -0.54, "Cl6": -0.8}, "work_function_eV": {"clean": 5.0, "with_it": 5.1}, "d_band_centre_of_the_bonded_atoms_when_clean_eV": -0.72, "moment_of_the_cell_μB": 3.11, "largest_move_of_a_slab_atom_Å": 0.21, "wavenumbers_cm-1": "30i 32 43 63 67 77 83 90 94 109 120 151 161 174 193 269 278 483", "structure_Å": "Al1 0.00 0.00 1.87; I2 1.98 -1.43 2.98; I3 -1.89 -2.48 2.10; Co4 -3.50 1.97 1.52; Cl5 -2.52 3.93 2.20; Cl6 -1.18 0.81 3.47; Al(s) 1.53 -1.34 -0.05; Al(s) -1.84 1.00 -0.10; Co(s) -0.98 -1.33 -0.07; Co(s) 0.62 0.96 -0.17; Al(s) -3.49 -1.30 -0.05; Al(s) -0.13 -3.62 -0.14; Co(s) -2.57 -3.62 -0.14; Al(s) -5.11 3.28 -0.03; Co(s) -2.52 3.43 -0.06; Co(s) -4.38 0.89 -0.18"}}, "notes": ["Past the top further bonds part, to give AlClI* + CoCl* + I*, so the path doesn't end at the equation's products, and any backward rate follows only from detailed balance.", "In rev-vdW-DF2, optB88-vdW, RPBE the top lies below the reactants or the products, so the barrier is only the rise to the higher of those."], "doubts": ["Some of these results are doubtful; see the notes after them."], "notes_on_the_results": {"doubts": ["AlI2* is 0.52 eV higher in rev-vdW-DF2 in the lowest pose found with no bond past the usual limit.", "CoCl2* has a moment, but r²SCAN+rVV10 would make the whole slab a magnet. So that method ran without spin, and its energy includes rev-vdW-DF2's change with spin, of -0.02 eV.", "CoCl* has a moment, but r²SCAN+rVV10 would make the whole slab a magnet. So that method ran without spin, and its energy includes rev-vdW-DF2's change with spin, of -0.49 eV.", "CoCl* had the program's warning on its electronic state: lower energy magnetic state.", "The top has a moment, but r²SCAN+rVV10 would make the whole slab a magnet. So that method ran without spin, and its energy includes rev-vdW-DF2's change with spin, of -0.54 eV."]}, "run_times": ["a search for a fragment's poses with the learned potential PET-MAD (67 atoms): 388 s on 16 vCPUs (AMD EPYC).", "a search for a step's saddles with the learned potential PET-MAD, 2 runs (70 atoms): 1,080 to 2,528 s each on 16 vCPUs (AMD EPYC, Intel Xeon).", "rev-vdW-DF2 search for a saddle and its ends in our DFT code, with the learned potential PET-MAD choosing the steps, 3 runs (70 atoms): 3,185 to 8,619 s each on 16 vCPUs (AMD EPYC).", "rev-vdW-DF2 relaxation of a slab in our DFT code (64 atoms): 17 s on 16 vCPUs (AMD EPYC).", "rev-vdW-DF2 single point on a slab in our DFT code, with a search for lower electronic states, 4 runs (64 to 70 atoms): 11 to 508 s each on 16 vCPUs (AMD EPYC).", "r²SCAN+rVV10 single point on a slab in our DFT code, with a search for lower electronic states, 2 runs (64 to 70 atoms): 62 to 333 s each on 16 vCPUs (AMD EPYC, Intel Xeon).", "optB88-vdW single point on a slab in our DFT code, with a search for lower electronic states, 2 runs (64 to 70 atoms): 23 to 388 s each on 16 vCPUs (AMD EPYC, Intel Xeon).", "RPBE single point on a slab in our DFT code, with a search for lower electronic states, 2 runs (64 to 70 atoms): 15 to 634 s each on 16 vCPUs (AMD EPYC, Intel Xeon).", "searches for saddles and their ends with a learned potential, and not DFT (70 atoms): 24 s on one shared H100.", "rev-vdW-DF2 force constants of an adsorbate by finite differences in our DFT code (70 atoms): 1,356 s on 16 vCPUs (Intel Xeon)."]}